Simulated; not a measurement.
{"formula": "YCuP2", "space_group": "P4/nmm", "property": "electron–phonon coupling and superconductivity", "method": {"name": "An attempt at harmonic phonons and their coupling to the electrons by linear response in r²SCAN, without spin–orbit coupling", "program": "dft", "known_error": "In our tests, several metals that have been made had an imaginary phonon in PBEsol, and of the 48 that didn't, three had one in r²SCAN."}, "notes": ["The remaining notes are on the crystal's structure and ground state.", "A real form can lie above another if it is made at high pressure or temperature. DFT can also misrank two forms, as r²SCAN puts rutile above anatase, and hcp Co above bcc."], "caution": "The crystal's structure or ground state is in some doubt; see the notes after the results.", "structure": {"origin_choice": 2, "cell": {"a": 3.716, "c": 9.772}, "sites": [["Y", "2c", 0.25, 0.25, 0.2688], ["Cu", "2a", 0.75, 0.25, 0], ["P", "2b", 0.75, 0.25, 0.5], ["P", "2c", 0.25, 0.25, 0.8478]], "relaxed_in": "r²SCAN", "starting_structure": "a measured one from the Crystallography Open Database"}, "values": {"electron_phonon_coupling_lambda": null, "superconducting_temperature_K": null}, "ground_state": {"method": "r²SCAN", "program": "dft", "energy_above_hull_meV_per_atom": 29, "magnetic_order": "none"}, "notes_on_the_results": {"notes": ["No value is given. In r²SCAN it has an imaginary harmonic phonon, of 23.8i meV at Γ. The crystal may distort, or be held by its atoms' own motion, or the functional may be wrong. Over the two modes of that frequency, P has 99% of the atoms' mean square displacement. That displacement is 100% in the plane of a and b. Of the mean square motion between P and its nearest neighbours (P and Cu), 50% is along the bonds and the rest across them.", "The remaining notes are on the crystal's structure and ground state.", "The crystal's relaxation began in space group Cmme with 8 atoms in the primitive cell, and ended within 0.03 Å of the higher symmetry of space group P4/nmm.", "Another structure of this formula, one built by analogy in space group Pnma, lies 18 meV per atom below the crystal."]}, "run_times": {"this_property": ["r²SCAN single point, 2 runs (8 atoms): 7 s (72 k-points) and 12 s (845 k-points) on 4 vCPUs (Intel Xeon).", "r²SCAN relaxation (8 atoms, 294 k-points, 4 steps): 8 s on 4 vCPUs (AMD EPYC).", "r²SCAN DFPT electron–phonon coupling with its ground state, Boltzmann resistivity and Eliashberg equations, stopped early after an imaginary phonon (8 atoms, 486 k-points, 18-point q-mesh): 97 s on 60 vCPUs (AMD EPYC).", "Together these used 99 vCPU-minutes."]}}